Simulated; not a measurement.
{"formula": "Ba3Au3Sn", "space_group": "C2/m", "property": "plasma frequency and Fermi velocity", "method": {"name": "r²SCAN", "program": "The DFT code and BoltzTraP2 26.3.1", "known_error": "In our tests on 28 metals, its plasma frequencies missed the measured ones by 13% in the median and were mostly too high, most of all in the magnets Fe and FeSn, at 1.7 and 2.6 times the measured."}, "notes": ["BoltzTraP2 interpolated the bands from 1009 irreducible k-points. The sums over the Fermi surface are at 300 K, without spin–orbit coupling. The plasma frequency is Drude's, unscreened. All electrons are taken to have one mean free path λ, which isn't calculated. Correlations that make electrons heavier are left out."], "structure": {"cell": {"a": 12.459, "b": 4.605, "c": 16.674, "beta": 107.92}, "sites": [["Ba", "4i", 0.0198, 0, 0.3807], ["Ba", "4i", 0.1061, 0, 0.9252], ["Ba", "4i", 0.2296, 0, 0.2338], ["Au", "4i", 0.3732, 0, 0.4625], ["Au", "4i", 0.3918, 0, 0.9224], ["Au", "4i", 0.4899, 0, 0.7788], ["Sn", "4i", 0.2517, 0, 0.5846]], "relaxed_in": "r²SCAN", "starting_structure": "a calculated one from the Alexandria database"}, "values": {"plasma_frequency_eV": 2.09, "rms_fermi_velocity_1e5_m_per_s": 3.29, "resistivity_times_mean_free_path_1e-16_ohm_m2": 39.6, "lowest_plasma_frequency_eV": 1.31, "highest_plasma_frequency_eV": 2.78, "resistivity_times_mean_free_path_along_best_axis_1e-16_ohm_m2": 22.9, "resistivity_times_mean_free_path_along_worst_axis_1e-16_ohm_m2": 93.4}, "ground_state": {"method": "r²SCAN", "program": "dft", "energy_above_hull_meV_per_atom": 74, "magnetic_order": "none"}, "notes_on_the_results": {"notes": ["The plasma frequency is 2.78 eV along b, 1.93 at 3° from [101] and 1.31 at 20° from [10−1], with a root mean square of 2.09. On their own k-mesh, these sums have 0.50 states per eV and atom at the Fermi level.", "The resistivity times λ is 22.9 × 10⁻¹⁶ Ω m² along b, 46.9 at 4° from [101] and 93.4 at 21° from a, with a harmonic mean of 39.6."]}, "run_times": {"this_property": ["r²SCAN single point with band energies, 8 runs (14 atoms, 120 k-points): from 16 s (bands at 58 k-points) to 65 s (bands at 320 k-points) on 16 vCPUs, summing to 5.7 min.", "BoltzTraP2, band interpolation and Boltzmann transport, 4 runs (14 atoms, 9 bands): from 2 s (148 irreducible k-points) to 7 s (1,009 irreducible k-points) on 4 vCPUs (AMD EPYC), summing to 15 s.", "Together these used 92 vCPU-minutes."]}}